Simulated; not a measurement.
{"step": "MoOCl3* + BH2* → MoOCl2* + BH2Cl*", "face": "Mo(110)", "about": "Part of a network of reactions for the thermal atomic layer deposition of Mo on itself. The slab was cut from the crystal at rev-vdW-DF2's lattice (a = 3.149 Å), and is 6.7 Å thick, with its lowest 50% of atoms held. In rev-vdW-DF2's tests of this slab with Cl, CO and an adatom, a finer k-mesh than the energies' moved an energy of adsorption by up to 0.03 eV (1.5%), a wider cell (where the site was the same) by 0.02 eV (0.8%), and more held layers by 0.02 eV (0.9%), where the percentages are of those energies' mean size. ", "method": "Plane-wave PAW DFT in our DFT code. rev-vdW-DF2 made the structures and vibrations, from starts that learned potentials proposed, and r²SCAN+rVV10, optB88-vdW and RPBE are single points on those structures. optB88-vdW is close kin to rev-vdW-DF2, so their agreement shows little, and RPBE has no dispersion, so it binds large fragments too weakly. A star marks what is adsorbed. Each fragment is alone in its cell on a clean face, where a film that grows is crowded and rough. Energies are electronic, with no zero-point energy unless they say so. The slab is Mo64, with its lowest 32 atoms held, in a cell of 1.12 nm² by 22.5 Å, with a dipole correction. Its k-mesh is 2×2 shifted for structures and 3×3 for energies, which are extrapolated from a Gaussian smearing of 0.2 eV. Each energy had a search for lower electronic states. rev-vdW-DF2's also tested for a magnet, and the other methods have spin only where it found one. Wavenumbers are with the slab held still, so by the reduced mass the stretch of a bond to one of its atoms is too low, by up to about half where that atom is much the lighter. Reactants and products are each at their lowest found, and apart, from runs that aren't among those timed here. For a metal complex that any cycle doses, a whole silane, H2, O2, O3 and N2O, that is only among the forms in which it lands from the gas. Atoms count as bonded within 1.22 times the sum of their covalent radii plus 0.1 Å, and hollows of different stacking aren't told apart.", "search": "The learned potential PET-MAD began 18 scans and 40 guesses with the bonds half made, and refined the lowest, which it also tried at 24 other places. Another learned potential climbed from 32 copies of the lowest tops. DFT tried 2 of the lowest paths, and a lower one may exist. Moves between sites and conformers are taken to be faster than the step. One calculator jumped between all these structures, which is the likely cause of any warning on its trajectory's energy.", "known_errors": ["Against 15 barriers of small molecules on Ru, Rh, Ir and NiAl, derived from measurements (three are those of functionals that match molecular beams, one of them RPBE), the mean absolute error was 0.41 eV (46% of the mean size) in rev-vdW-DF2, 0.50 (55%) in r²SCAN+rVV10, 0.35 (39%) in optB88-vdW and 0.16 (18%) in RPBE. On average rev-vdW-DF2 put the 7 from the gas 0.56 eV (77%) too low, the 5 splittings on the surface 0.29 eV (31%) too low and the 3 recombinations 0.28 eV (22%) too high. In rev-vdW-DF2, 29 differences between them of over 0.2 eV (0.87 on average) were 58% off, and 86% had the right sign. So rev-vdW-DF2 missed our pass mark (0.2 eV and 25%, with differences under 50% off and 85% right in sign). RPBE met it. Trends between faces are barely tested. No measured case had a halogen, a precursor or a large ligand, or was on Mo or a silicide.", "In all 26 whole reactions that were checked against tabulated enthalpies (of metal halides, carbonyls and RuO₄), all four methods put the way from the gaseous precursor to the film too far uphill, by a mean 1.6 to 1.9 eV a molecule (47% to 57% of the mean size). Their spread doesn't show this error, and how it's shared among the steps is unknown.", "A random 162 steps were searched again on PET-MAD alone, about three times as hard and from another seed. In rev-vdW-DF2 its top was over 0.1 eV lower (about 14% of a typical barrier) in 24, and that much higher in 11. Only 10 of the lower ones were converged saddles that lead to the products, and those were at most 0.5 eV lower.", "As a test of the program alone, VASP made r²SCAN+rVV10 single points on the same structures for 1099 steps of smaller fragments without spin. Its barriers differed from our DFT code's by a mean 0.004 eV (0.6% of their mean size), and by at most 0.03."], "outcome": "On the lowest proposed path DFT couldn't converge this step's saddle, so the barrier is only an estimate, which may be too high or too low. The top is no stationary point: DFT relaxed it with its reacting coordinates held where PET-MAD's path was highest, and with springs on any other bond within the adsorbate that was about to part. ", "reaction_energy_eV": {"rev-vdW-DF2": 0.56, "r²SCAN+rVV10": 0.75, "optB88-vdW": 0.52, "RPBE": 0.27, "range": "0.48 eV, 91% of their mean size (0.23 eV without RPBE)", "signs": "agree"}, "in_rev-vdW-DF2": {"apart": {"MoOCl3*": "Mo to 4 Mo; Cl to 3 Mo; Cl to 2 Mo (×2); O to 3 Mo", "BH2*": "B to 4 Mo; H to 1 Mo (×2)", "MoOCl2*": "Mo to 4 Mo; Cl to 1 Mo (×2); O to 3 Mo", "BH2Cl*": "B to 3 Mo; H to 1 Mo (×2); Cl to 1 Mo"}, "at_the_top": {"bonds_to_the_slab_Å": {"Mo1–Mo(s)": [2.49, 2.53, 2.71, 3.36], "Cl2–Mo(s)": [2.54, 2.72], "Cl3–Mo(s)": [2.5, 2.68, 2.9], "Cl4–Mo(s)": [2.62], "O5–Mo(s)": [2.07, 2.11], "B6–Mo(s)": [2.27, 2.32, 2.42], "H7–Mo(s)": [2.02], "H8–Mo(s)": [2.0]}, "own_bonds_Å": {"Mo1–Cl2": 2.6, "Mo1–Cl3": 2.8, "Mo1–Cl4": 2.81, "Mo1–O5": 2.01, "Cl4–B6": 1.99, "B6–H7": 1.27, "B6–H8": 1.27}, "bader_charge_e": -2.32, "bader_charges_e": {"Mo1": 0.79, "Cl2": -0.6, "Cl3": -0.59, "Cl4": -0.6, "O5": -1.06, "B6": 0.81, "H7": -0.52, "H8": -0.53}, "work_function_eV": {"clean": 4.84, "with_it": 4.5}, "d_band_centre_of_the_bonded_atoms_when_clean_eV": -0.21, "largest_move_of_a_slab_atom_Å": 0.15, "wavenumbers_cm-1": "62i 19 80 90 101 119 127 150 188 193 216 228 234 341 383 393 441 464 595 834 1005 1153 1984 2055", "structure_Å": "Mo1 0.00 0.00 1.91; Cl2 -1.70 -1.94 2.27; Cl3 -2.33 1.53 2.12; Cl4 1.86 -1.94 2.74; O5 0.73 1.85 1.65; B6 1.75 -3.63 1.70; H7 2.79 -4.25 2.08; H8 0.66 -4.19 2.03; Mo(s) -0.52 -1.88 0.02; Mo(s) -1.46 0.66 -0.05; Mo(s) 2.19 -1.83 0.14; Mo(s) 1.41 0.73 0.00; Mo(s) -3.24 -1.87 0.04; Mo(s) -4.18 0.72 0.04; Mo(s) -2.35 3.24 0.05; Mo(s) 0.39 3.24 0.14; Mo(s) 0.40 -4.46 0.06; Mo(s) 3.21 -4.49 0.12"}}, "run_times": ["a search for a fragment's poses with the learned potential PET-MAD (69 atoms): 358 s on 16 vCPUs (AMD EPYC).", "a search for a step's saddles with the learned potential PET-MAD (72 atoms): 1,348 s on 16 vCPUs (AMD EPYC).", "rev-vdW-DF2 search for a saddle and its ends in our DFT code, with the learned potential PET-MAD choosing the steps, 2 runs (72 atoms): 557 to 2,050 s each on 16 vCPUs (AMD EPYC).", "rev-vdW-DF2 relaxation of a slab in our DFT code (64 atoms): 29 s on 16 vCPUs (AMD EPYC).", "rev-vdW-DF2 single point on a slab in our DFT code, with a search for lower electronic states, 3 runs (64 to 72 atoms): 19 to 399 s each on 16 vCPUs (AMD EPYC).", "r²SCAN+rVV10 single point on a slab in our DFT code, with a search for lower electronic states, 2 runs (64 to 72 atoms): 123 to 189 s each on 16 vCPUs (AMD EPYC).", "optB88-vdW single point on a slab in our DFT code, with a search for lower electronic states, 2 runs (64 to 72 atoms): 37 to 77 s each on 16 vCPUs (AMD EPYC).", "RPBE single point on a slab in our DFT code, with a search for lower electronic states, 2 runs (64 to 72 atoms): 32 to 72 s each on 16 vCPUs (AMD EPYC).", "searches for saddles and their ends with a learned potential, and not DFT (72 atoms): 27 s on one shared H100.", "rev-vdW-DF2 force constants of an adsorbate by finite differences in our DFT code, 2 runs (72 atoms): 405 to 413 s each on 16 vCPUs (AMD EPYC)."]}